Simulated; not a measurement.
{"formula": "C15H12O5", "space_group": "P-1", "property": "Bader charges", "method": {"name": "r²SCAN+rVV10, with Bader's analysis of the density", "program": "our DFT code", "known_error": "In our tests on over 100 crystals, our DFT code's and VASP's mean charges of an element differed by 0.01 e in the median, and by about 0.3 e at most, in perchlorates, where our DFT code's match a calculation with all the electrons."}, "notes": ["Sites are numbered by element in the order of the structure's list, and are given only where an element's atoms differ by 0.05 e or more.", "A Bader charge is not an oxidation state: in a salt it's usually smaller, and in an alloy it also counts how the atoms share the space.", "Our own script averages the atoms' charges, and gives any maximum of the density on a bond between two like atoms of a non-metal or metalloid to those atoms.", "The remaining notes are on the crystal's structure and ground state.", "In a crystal of molecules, the gap in r²SCAN+rVV10 was typically 35 to 45% narrower than by G₀W₀ in our tests."], "structure": {"cell": {"a": 7.255, "b": 7.755, "c": 11.505, "alpha": 95.25, "beta": 95.29, "gamma": 115.59}, "sites": [["C", "2i", -0.0011, 0.2258, 0.4703], ["C", "2i", 0.1876, 0.147, 0.1271], ["C", "2i", 0.1876, 0.1475, 0.2478], ["C", "2i", 0.1989, 0.3115, 0.3186], ["C", "2i", 0.2104, 0.3107, 0.0791], ["C", "2i", 0.216, 0.4727, 0.2688], ["C", "2i", 0.2279, 0.4799, 0.1467], ["C", "2i", 0.2513, 0.4514, 0.9048], ["C", "2i", 0.2625, 0.4266, 0.7848], ["C", "2i", 0.2604, 0.6479, 0.0902], ["C", "2i", 0.2743, 0.6266, 0.9641], ["C", "2i", 0.2978, 0.5797, 0.7228], ["C", "2i", 0.3102, 0.7797, 0.8991], ["C", "2i", 0.3218, 0.7568, 0.7802], ["C", "2i", 0.4181, 0.7518, 0.4035], ["H", "2i", 0.0167, 0.2225, 0.5647], ["H", "2i", 0.0821, 0.6877, 0.5498], ["H", "2i", 0.088, 0.922, 0.5762], ["H", "2i", 0.18, 0.023, 0.0719], ["H", "2i", 0.2016, 0.9056, 0.2466], ["H", "2i", 0.2431, 0.2877, 0.7429], ["H", "2i", 0.3081, 0.5614, 0.6294], ["H", "2i", 0.3305, 0.9166, 0.9447], ["H", "2i", 0.3534, 0.8775, 0.7318], ["H", "2i", 0.3946, 0.8503, 0.4673], ["H", "2i", 0.4818, 0.1654, 0.6572], ["H", "2i", 0.4888, 0.6729, 0.4492], ["O", "2i", 0.1806, -0.0001, 0.3017], ["O", "2i", 0.202, 0.3135, 0.4377], ["O", "2i", 0.2178, 0.2965, 0.961], ["O", "2i", 0.2182, 0.6238, 0.3403], ["O", "2i", 0.2795, 0.8048, 0.141]], "relaxed_in": "r²SCAN+rVV10", "starting_structure": "a measured one from the Crystallography Open Database"}, "values": {"mean_charges_e": {"C": 0.31, "H": 0.11, "O": -1.19}, "charges_of_unlike_sites_e": {"C1": 0.45, "C2": 0.04, "C3": 0.62, "C4": 0.58, "C5": 0.47, "C6": 0.6, "C7": 0.0, "C8": 0.47, "C9": 0.01, "C10": 0.97, "C11": -0.01, "C12": -0.02, "C13": -0.01, "C14": 0.0, "C15": 0.46, "H1": 0.07, "H2": 0.04, "H3": 0.02, "H4": 0.12, "H5": 0.66, "H6": 0.07, "H7": 0.07, "H8": 0.08, "H9": 0.05, "H10": 0.04, "H11": 0.02, "H12": 0.07, "O1": -1.21, "O2": -1.15, "O3": -1.19, "O4": -1.15, "O5": -1.23}, "mean_basin_volumes_Å3": {"C": 9.2, "H": 6.1, "O": 14.7}}, "ground_state": {"method": "r²SCAN+rVV10", "program": "our DFT code", "energy_above_hull_meV_per_atom": 258, "magnetic_order": "none"}, "notes_on_the_results": {"notes": ["The remaining notes are on the crystal's structure and ground state.", "Its volume ends 7% smaller than in the measured structure from which it began. The calculation leaves out thermal and zero-point expansion."]}, "run_times": {"this_property": ["Our DFT code, r²SCAN+rVV10 single point with Bader charges (64 atoms, 75 k-points): 31 s on 16 vCPUs (AMD EPYC)."]}}